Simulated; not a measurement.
{"material": "amorphous SiO₂/largely crystalline HfO₂ with an oxide layer of 75% Po and 25% Dy", "family": "dipole layers between amorphous silica and largely crystalline hafnia", "design": {"dopant": "Dy", "codopant": "Po", "share": 75}, "added_cations_1e14_per_cm2": {"Dy": 1.81, "Po": 5.44}, "method": "Learned potentials made this structure. NEP89 quenched the two films, and PET-MAD relaxed them, and then, with every mass set to 25 u, melted the middle of the stack at 5000 K, held it at 3200 K for 4.5 ps, cooled it to 1400 K in 9 ps and then to 100 K, and relaxed it. r²SCAN in our DFT code at 500 eV (PAW, Γ point, dipole correction) then relaxed it for up to 12 steps, towards 0.12 eV/Å. Atoms tagged 0 stayed where the potentials put them, and those tagged 2 moved as one body. The undoped stacks' and crystalline oxides' values were calculated beforehand in our DFT code, with the same PAW files. A threshold shift is the vacuum step of a blank, which is the same stack with a layer of HfO₂, less this stack's. The learned potential is poor for open 4f shells, so it melted Y in place of Dy, and only the DFT relaxation tells the two apart. There Dy is trivalent, with its 4f electrons held in the core, so their levels are left out of the gap.", "check_against_measurements": "This method missed its check: for six elements, differences between mean shifts were 0.32 V off, where 0.25 was allowed and predicting no change gives 0.44. That supports a large change's direction, and not its size. The other quantities are unchecked. Measured with Dy alone, in other stacks: about −0.25 V from a 1 nm cap, of which an unknown share reached the interface (Van Elshocht et al., Journal of Vacuum Science and Technology B 27, 209, 2009). No measured shift was compared for Po.", "limits": "There is no silicon channel, gate metal or fixed charge, and the layer was put at the interface by hand. The potentials have no explicit long-range electrostatics. PET-MAD's energies favour large dipoles more than r²SCAN's do, so it probably exaggerates differences between layers. The slab's free faces can set its gap. The melt's height is fixed by an assumed volume for each oxide, which the added thickness mostly repeats.", "note": "This is one small glass. Its step scatters from glass to glass by 0.6 to 1.2 V, depending on the layer, so only the mean of many is a prediction. A state's shares are as our DFT code divides it among the atoms, and another division would give other shares.", "caution": "Some of these results are doubtful; see the notes after them.", "zero_of_the_shifts": "The blank only adds HfO₂ to HfO₂, which should shift nothing, yet its vacuum step lies 0.26 ± 0.05 V from that of the stack with no layer, for an unknown cause. So the zero of these shifts is unsure by about that much, and those from the blank were mostly more negative than the measured ones.", "threshold_shift_of_all_cells_V": {"mean": -0.756, "standard_error": 0.068, "cells": 127, "mean_from_the_stack_with_no_layer": -0.495}, "r2SCAN": {"vacuum_step_hafnia_less_silica_eV": -0.38, "slab_gap_eV": 3.082, "highest_filled_state_shares": {"Si": 0.0, "O": 0.82, "Hf": 0.03, "Dy": 0.01, "Po": 0.14}, "lowest_empty_state_shares": {"Si": 0.02, "O": 0.51, "Hf": 0.03, "Dy": 0.0, "Po": 0.44}, "threshold_shift_V": -1.453, "largest_force_left_eV_per_angstrom": 0.114, "dopants": {"Dy": {"effective_coordination_number": 5.21, "oxygen_bond_angstrom": 2.28, "share_of_its_oxygens_on_Si": 0.2, "share_of_its_oxygens_on_Hf": 0.8}, "Po": {"effective_coordination_number": 4.3, "oxygen_bond_angstrom": 2.128, "share_of_its_oxygens_on_Si": 0.18, "share_of_its_oxygens_on_Hf": 0.68}}, "Si_O_Si_bridges": 44, "oxygens_on_one_Si": 8, "O_O_bonds": 0}, "structure_from_the_learned_potentials": {"cell_angstrom": [10.5, 10.5, 30.0], "elements": "Si O O O O Si O Si O O O O O O O O Si O O O O Si Si O Si Si Si Si O O O O O O O O O Si O O O Si Si O O O Si O Si Si Si Si O O Si O O O O O O O Si Si O O Si Si O Si O O Hf O O O Hf O O Hf O Hf Hf Hf O O O Hf Hf Hf O O O O O O O O O O O Hf O Hf Hf O O O Hf Hf O Hf O Hf O O O O O Hf Hf O O O O O Hf O O O O Hf Hf O Hf O O O O O O O Hf Hf O O Dy O Po O Po O O Po Po O O O O Po Po O O O O O Dy", "tags": "11111001100110100000000001110111011111111100100110011011011010110000000121211111112121121212121212212222112111111121222221222111221221112222122211111111111111111111111", "positions_angstrom": [[1.36, 9.577, 11.671], [8.622, 1.077, 10.988], [8.19, 2.462, 13.539], [10.403, 9.978, 12.322], [4.316, 0.552, 10.521], [8.188, 0.898, 7.047], [1.486, 5.811, 5.399], [6.878, 4.08, 10.346], [1.348, 5.732, 10.054], [5.612, 6.841, 7.395], [10.018, 4.666, 8.658], [8.079, 3.234, 9.664], [6.01, 0.79, 17.348], [2.063, 1.444, 8.018], [8.666, 9.043, 10.666], [3.98, 1.221, 6.07], [5.26, 0.381, 6.641], [0.76, 6.857, 7.714], [5.217, 0.581, 8.241], [10.128, 4.132, 6.151], [8.543, 2.496, 7.374], [6.962, 6.324, 8.194], [1.515, 7.2, 6.308], [6.756, 0.891, 6.235], [4.861, 9.972, 9.349], [1.77, 6.433, 11.451], [9.294, 2.374, 10.32], [7.089, 1.272, 13.372], [9.312, 0.175, 6.073], [2.655, 1.653, 16.378], [10.112, 2.678, 16.824], [1.481, 8.023, 11.291], [3.102, 7.544, 6.521], [1.004, 5.156, 15.411], [5.961, 1.567, 12.266], [4.479, 8.306, 11.666], [6.249, 9.412, 9.947], [0.681, 4.813, 13.883], [1.5, 10.448, 10.29], [10.424, 1.832, 9.327], [6.581, 5.478, 9.566], [4.821, 1.989, 11.173], [1.259, 4.335, 6.112], [4.125, 8.691, 8.656], [3.276, 5.929, 11.649], [7.865, 5.227, 7.328], [2.407, 1.551, 6.388], [9.55, 4.598, 13.753], [4.68, 4.945, 15.491], [0.943, 5.465, 8.535], [9.067, 4.085, 7.407], [7.715, 9.153, 9.352], [7.426, 4.385, 11.887], [0.387, 9.993, 7.938], [8.903, 10.196, 11.78], [1.585, 3.476, 13.501], [1.448, 0.438, 5.692], [7.884, 10.376, 13.034], [5.572, 3.117, 10.259], [7.754, 7.709, 8.626], [9.817, 3.282, 11.554], [8.077, 10.421, 8.393], [8.731, 3.74, 12.683], [3.19, 3.147, 13.401], [0.643, 8.482, 5.755], [5.111, 9.277, 6.316], [0.287, 9.986, 6.314], [4.492, 8.036, 7.199], [2.027, 2.975, 5.654], [0.948, 0.635, 8.939], [1.867, 4.512, 7.615], [0.938, 5.956, 12.759], [8.436, 9.661, 23.063], [4.594, 4.387, 19.176], [4.555, 9.654, 24.549], [5.645, 9.638, 19.902], [2.742, 4.462, 20.13], [6.168, 6.74, 19.861], [0.614, 9.725, 20.761], [3.732, 8.09, 16.499], [8.41, 0.796, 18.69], [7.787, 6.285, 18.802], [0.601, 0.899, 24.16], [4.712, 1.541, 16.017], [7.321, 0.912, 22.78], [9.74, 5.333, 18.386], [5.761, 8.33, 16.811], [5.853, 0.907, 24.174], [10.097, 9.124, 17.137], [3.193, 6.145, 23.069], [3.992, 9.977, 15.497], [1.746, 9.647, 24.587], [1.8, 8.942, 16.625], [4.556, 6.148, 24.551], [3.428, 6.225, 20.928], [1.748, 6.144, 24.588], [2.038, 4.244, 18.187], [7.001, 6.16, 24.601], [1.751, 2.645, 24.587], [3.779, 7.768, 14.136], [4.606, 4.404, 22.586], [0.604, 7.897, 24.164], [4.602, 0.902, 22.588], [0.603, 4.397, 24.163], [1.99, 9.493, 19.255], [0.562, 7.981, 18.839], [4.558, 2.656, 24.542], [8.633, 2.601, 21.024], [9.702, 0.892, 20.333], [4.615, 7.808, 20.361], [5.952, 1.877, 19.895], [6.989, 9.936, 18.415], [3.817, 6.067, 16.297], [9.789, 8.149, 20.483], [9.848, 0.911, 22.576], [0.361, 2.588, 19.935], [9.853, 7.906, 22.58], [4.606, 7.896, 22.591], [9.806, 9.66, 24.534], [5.852, 4.407, 24.176], [8.439, 6.16, 23.069], [8.49, 8.258, 18.795], [7.324, 7.908, 22.783], [7.001, 2.658, 24.596], [6.998, 9.658, 24.593], [10.265, 0.093, 15.725], [9.748, 4.32, 20.353], [8.83, 6.263, 20.838], [2.075, 0.897, 22.772], [9.807, 6.155, 24.542], [0.958, 5.271, 20.451], [8.437, 2.661, 23.065], [3.192, 9.648, 23.07], [3.305, 9.51, 20.941], [4.365, 0.822, 20.412], [5.034, 3.528, 16.168], [9.85, 4.409, 22.58], [2.079, 7.895, 22.779], [7.323, 4.414, 22.785], [2.075, 4.396, 22.774], [3.532, 8.126, 18.598], [9.809, 2.657, 24.536], [5.854, 7.904, 24.178], [3.191, 2.648, 23.065], [6.242, 8.218, 13.642], [5.918, 5.822, 14.795], [1.819, 0.155, 15.036], [9.896, 7.297, 16.348], [0.802, 6.067, 17.29], [7.723, 4.285, 19.255], [6.068, 3.82, 20.388], [3.664, 1.807, 14.156], [0.386, 0.136, 18.482], [7.177, 7.486, 15.57], [4.934, 6.567, 12.711], [3.945, 4.491, 14.028], [8.561, 9.695, 20.951], [3.596, 2.811, 11.845], [2.35, 10.005, 12.885], [1.283, 2.27, 17.875], [4.582, 9.564, 13.3], [3.097, 0.644, 18.912], [3.32, 2.642, 20.938], [7.204, 6.04, 16.992], [6.478, 1.158, 14.846], [8.118, 9.573, 16.633], [8.478, 1.316, 16.365]]}, "structure_after_r2SCAN": {"cell_angstrom": [10.5, 10.5, 30.0], "elements": "Si O O O O Si O Si O O O O O O O O Si O O O O Si Si O Si Si Si Si O O O O O O O O O Si O O O Si Si O O O Si O Si Si Si Si O O Si O O O O O O O Si Si O O Si Si O Si O O Hf O O O Hf O O Hf O Hf Hf Hf O O O Hf Hf Hf O O O O O O O O O O O Hf O Hf Hf O O O Hf Hf O Hf O Hf O O O O O Hf Hf O O O O O Hf O O O O Hf Hf O Hf O O O O O O O Hf Hf O O Dy O Po O Po O O Po Po O O O O Po Po O O O O O Dy", "tags": "11111001100110100000000001110111011111111100100110011011011010110000000121211111112121121212121212212222112111111121222221222111221221112222122211111111111111111111111", "positions_angstrom": [[1.305, 9.54, 11.674], [8.595, 1.041, 10.962], [8.075, 2.419, 13.479], [10.358, 9.965, 12.35], [4.261, 0.528, 10.488], [8.188, 0.898, 7.047], [1.486, 5.811, 5.399], [6.823, 4.049, 10.317], [1.325, 5.718, 10.053], [5.612, 6.841, 7.395], [10.018, 4.666, 8.658], [8.025, 3.195, 9.643], [5.822, 0.532, 17.27], [2.063, 1.444, 8.018], [8.662, 9.018, 10.663], [3.98, 1.221, 6.07], [5.26, 0.381, 6.641], [0.76, 6.857, 7.714], [5.217, 0.581, 8.241], [10.128, 4.132, 6.151], [8.543, 2.496, 7.374], [6.962, 6.324, 8.194], [1.515, 7.2, 6.308], [6.756, 0.891, 6.235], [4.861, 9.972, 9.349], [1.728, 6.387, 11.47], [9.252, 2.345, 10.298], [6.989, 1.223, 13.354], [9.312, 0.175, 6.073], [2.496, 1.428, 16.348], [9.776, 2.468, 16.846], [1.397, 7.974, 11.333], [3.102, 7.544, 6.521], [0.903, 4.937, 15.398], [5.867, 1.513, 12.242], [4.502, 8.309, 11.658], [6.252, 9.42, 9.944], [0.595, 4.679, 13.858], [1.456, 10.415, 10.294], [10.408, 1.824, 9.318], [6.555, 5.457, 9.54], [4.744, 1.961, 11.149], [1.259, 4.335, 6.112], [4.125, 8.691, 8.656], [3.252, 5.919, 11.613], [7.865, 5.227, 7.328], [2.407, 1.551, 6.388], [9.452, 4.569, 13.707], [4.51, 4.798, 15.415], [0.943, 5.465, 8.535], [9.067, 4.085, 7.407], [7.716, 9.153, 9.35], [7.349, 4.368, 11.854], [0.387, 9.993, 7.938], [8.862, 10.176, 11.778], [1.434, 3.307, 13.434], [1.448, 0.438, 5.692], [7.8, 10.336, 12.995], [5.501, 3.108, 10.259], [7.754, 7.709, 8.626], [9.742, 3.26, 11.533], [8.077, 10.421, 8.393], [8.637, 3.698, 12.653], [3.044, 3.002, 13.364], [0.643, 8.482, 5.755], [5.111, 9.277, 6.316], [0.287, 9.986, 6.314], [4.492, 8.036, 7.199], [2.027, 2.975, 5.654], [0.948, 0.635, 8.939], [1.867, 4.512, 7.615], [0.931, 5.848, 12.773], [8.171, 9.276, 23.017], [4.301, 4.003, 19.136], [4.29, 9.269, 24.503], [5.378, 9.28, 19.812], [2.465, 4.086, 20.102], [5.873, 6.362, 19.827], [0.361, 9.332, 20.745], [3.568, 7.886, 16.488], [8.169, 0.387, 18.618], [7.502, 5.928, 18.772], [0.336, 0.515, 24.114], [4.506, 1.412, 16.01], [7.056, 0.527, 22.734], [9.464, 5.018, 18.346], [5.613, 8.12, 16.861], [5.588, 0.522, 24.127], [9.902, 8.85, 17.09], [2.928, 5.76, 23.023], [3.852, 9.79, 15.458], [1.482, 9.262, 24.541], [1.625, 8.688, 16.548], [4.291, 5.764, 24.504], [3.157, 5.859, 20.869], [1.483, 5.76, 24.542], [1.747, 3.899, 18.174], [6.736, 5.776, 24.555], [1.486, 2.261, 24.54], [3.659, 7.643, 14.068], [4.341, 4.02, 22.539], [0.339, 7.513, 24.118], [4.337, 0.517, 22.542], [0.338, 4.012, 24.117], [1.744, 9.156, 19.244], [0.34, 7.625, 18.776], [4.294, 2.272, 24.496], [8.379, 2.21, 20.965], [9.431, 0.513, 20.295], [4.342, 7.444, 20.336], [5.672, 1.544, 19.862], [6.681, 9.561, 18.314], [3.642, 5.901, 16.247], [9.529, 7.775, 20.436], [9.584, 0.527, 22.53], [0.103, 2.228, 19.844], [9.588, 7.521, 22.534], [4.341, 7.512, 22.545], [9.541, 9.276, 24.488], [5.587, 4.022, 24.129], [8.174, 5.776, 23.023], [8.233, 7.894, 18.733], [7.059, 7.524, 22.737], [6.736, 2.273, 24.549], [6.733, 9.273, 24.546], [10.103, -0.103, 15.771], [9.47, 3.955, 20.313], [8.555, 5.899, 20.787], [1.81, 0.512, 22.726], [9.542, 5.77, 24.496], [0.674, 4.914, 20.412], [8.172, 2.276, 23.018], [2.927, 9.263, 23.024], [3.052, 9.146, 20.902], [4.108, 0.471, 20.374], [4.86, 3.387, 16.114], [9.585, 4.024, 22.533], [1.814, 7.511, 22.733], [7.058, 4.029, 22.738], [1.81, 4.012, 22.728], [3.279, 7.799, 18.553], [9.544, 2.272, 24.49], [5.589, 7.52, 24.132], [2.926, 2.264, 23.019], [6.138, 8.178, 13.76], [5.727, 5.688, 14.718], [1.654, -0.071, 15.036], [9.706, 7.025, 16.292], [0.546, 5.759, 17.311], [7.432, 3.939, 19.238], [5.77, 3.483, 20.361], [3.562, 1.67, 14.109], [0.144, -0.212, 18.486], [7.082, 7.277, 15.58], [4.865, 6.549, 12.69], [3.755, 4.358, 13.976], [8.309, 9.315, 20.9], [3.484, 2.728, 11.806], [2.306, 9.941, 12.878], [0.96, 1.954, 17.825], [4.51, 9.492, 13.353], [2.845, 0.29, 18.87], [3.044, 2.259, 20.894], [6.978, 5.778, 16.934], [6.348, 1.061, 14.81], [7.932, 9.238, 16.522], [8.215, 1.048, 16.414]]}, "notes_on_the_results": {"known_limit": "Where our DFT code holds a lanthanide's 4f shell in the core, it uses pslibrary's PAW files with an added f projector. That projector was set by agreement with VASP, so a repeat in VASP isn't wholly independent. "}, "run_times": ["melt and quench of 2 cells with the learned potential PET-MAD, 64 runs (167 atoms): 2,096 to 4,806 s each on 4 vCPUs (AMD EPYC, Intel Xeon).", "r²SCAN relaxation in our DFT code, 128 runs (167 atoms): 538 to 2,374 s each on 16 vCPUs (AMD EPYC, Intel Xeon).", "HSE06 single point in our DFT code, 4 runs (167 atoms): 766 to 1,958 s each on 16 vCPUs (AMD EPYC, Intel Xeon)."]}